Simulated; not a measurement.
{"formula": "Ca2W3O8", "space_group": "Cm", "property": "large polarons", "method": {"name": "r²SCAN+U (U = 3 eV on W), by Fröhlich's model and Feynman's solution of it, from the band masses, the Born charges and the vibrations at Γ", "program": "dft", "known_error": "In our tests on six simple semiconductors and halides, the electrons' coupling lay within 20% of the value that follows from measurements in five (listed by Devreese, arXiv:cond-mat/0004497) and was half of it in CuCl (whose measured phonon we took from memory), and holes, edges of d or f bands and compounds of Pb, Bi or Po weren't tested."}, "notes": ["Spin–orbit coupling is left out. Where an edge is made of the levels of W, other than s levels, it can change that carrier's mass severalfold, and the other values change with the mass.", "Masses are in electron masses, at the polar phonons' energy from each band edge, and α is the Fröhlich coupling. The model leaves out short-range forces, which can trap a carrier whatever its α.", "Here k is in the reciprocal vectors of the cell that is given.", "The remaining notes are on the crystal's structure and ground state.", "A U works against bonds between atoms of Mo or W, and favours moments in their place. There are such bonds in this crystal, whose energy above the hull may therefore be much too high, unless the competing phases have them too.", "In our tests on oxides, the gap in r²SCAN with a U missed measured ones by 0.5 eV on average, and was about as often too wide as too narrow."], "caution": "The crystal's structure or ground state is in some doubt; see the notes after the results.", "values": {"electron_frohlich_coupling": 4.66, "electron_polaron_binding_meV": null, "electron_polaron_mass_m_e": null, "hole_frohlich_coupling": 3.15, "hole_polaron_binding_meV": 223, "hole_polaron_mass_m_e": 7.6, "mean_longitudinal_polar_phonon_meV": 69}, "structure": {"cell": {"a": 11.528, "b": 5.834, "c": 5.065, "beta": 105.64}, "sites": [["Ca", "2a", 0, 0, 0], ["Ca", "2a", 0.4416, 0, 0.3269], ["W", "2a", 0.714, 0, 0.0996], ["W", "4b", 0.2142, 0.2694, 0.6687], ["O", "2a", 0.1162, 0, 0.7185], ["O", "2a", 0.3082, 0, 0.5777], ["O", "2a", 0.5797, 0, 0.7378], ["O", "2a", 0.8195, 0, 0.5308], ["O", "4b", 0.117, 0.2771, 0.2647], ["O", "4b", 0.3333, 0.2698, 0.0352]], "relaxed_in": "r²SCAN+U (U = 3 eV on W)", "starting_structure": "a calculated one from the Open Quantum Materials Database"}, "ground_state": {"method": "r²SCAN+U", "program": "dft", "energy_above_hull_meV_per_atom": 170, "magnetic_order": "none"}, "notes_on_the_results": {"notes": ["ε∞ is 5.55 and ε₀ is 13.2, and 1/ε∞ − 1/ε₀, as a mean over directions, is 0.107. The longitudinal polar modes that screen most lie between 38 and 94 meV.", "Electrons, at a point near k = (0.05, 0.48, −0.27): the conductivity mass is 4.9, and α uses ⟨√m⟩² = 7.9. Summed over the polar modes, α is 4.66, and with a mean phonon of 67 meV the length √(ħ/2mω) is 2.7 Å. The polaron is bound by 335 meV, and its mass is 37. With the band's anisotropy, the coupling adds to the polaron's mass, to first order, as α = 7.69 would in a round band. By direction and band, the masses run from about 1.6 to 190 or more, so one mass stands for them only roughly. The polaron's binding and mass count as no value, and α is rough, since the length is too short for a model that treats the crystal as a continuum.", "Holes, at a point near k = (0.5, 0, 0.12): the conductivity mass is 3.1, and α uses ⟨√m⟩² = 3.7. Summed over the polar modes, α is 3.15, and with a mean phonon of 68 meV the length √(ħ/2mω) is 3.9 Å. The polaron is bound by 223 meV, and its mass is 7.6. With the band's anisotropy, the coupling adds to the polaron's mass, to first order, as α = 4.14 would in a round band. By direction and band, the masses run from about 1.2 to 22 or more, so one mass stands for them only roughly. So heavy a carrier, with so short a length, may really be a small polaron, which this model doesn't describe. The band is no ellipsoid, and by a rough estimate its warping could change the polaron's mass by a tenth to a fifth.", "Each band within 0.12 eV of an edge is calculated out to 0.4 Å⁻¹ from it, and interpolated smoothly between the calculated directions. The conductivity mass is from the carriers' mean squared speed in those bands, by Boltzmann's weights. Their kT is set to two fifths of the phonons' energy, so that a parabolic band's current would be carried at that energy.", "For the coupling and the range of masses, a band is taken as a parabola in each direction, which understates α and the polaron's mass where it flattens further out. Where it doesn't reach the phonons' energy, the parabola is fitted where it comes nearest to that, and is rough. In the coupling, a split-off band counts by its Boltzmann factor at 300 K, or is left out if it's over 0.04 eV away and flat in some direction. A polaron's mass is the conductivity mass times the factor that Feynman's whole solution gives for the ellipsoid that best fits its band.", "The remaining notes are on the crystal's structure and ground state.", "The lowest calculated mixture of competing phases rests on the fitted energy of W, with which that metal's compounds are usually off by 0.1 eV for each of its atoms, and seldom by over 0.3. Alloys and other metal-rich compounds of W are left out in r²SCAN+U, and one of them might lower the mixture."]}, "run_times": {"this_property": ["r²SCAN+U DFPT Γ-point phonons, permittivity and Born charges with their ground state (13 atoms, 96 k-points, further k-points of its own for the field's response): 55 s on 16 vCPUs (AMD EPYC).", "r²SCAN+U single point with band energies, 4 runs (13 atoms, 256 k-points): from 10 s (bands at 10 k-points) to 30 s (bands at 393 k-points) on 16 vCPUs (AMD EPYC), summing to 71 s.", "r²SCAN+U single point with band energies, 2 runs (13 atoms, 256 k-points, bands at 1 k-point): 34 to 35 s each on 4 vCPUs (Intel Xeon).", "Together these used 38 vCPU-minutes."]}}